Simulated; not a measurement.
{"formula": "Ru2MnGa", "space_group": "Fm-3m", "property": "vacancy", "of": {"defect": "Ga vacancy", "ends_as": "Ru on Ga's site beside a vacancy of Ru", "charge": 0}, "method": {"name": "r²SCAN supercell, relaxed in a fixed cell", "program": "dft", "known_error": "In 25 pure metals the vacancy's energy was 0.3 eV from the measured one on average and up to 1.1 eV off; no alloy or metallic compound was checked, and of magnetic compounds only two oxides, whose O vacancies were 0.3 and 0.9 eV too high."}, "notes": ["It is in an antiferromagnetic supercell of 56 atoms that repeats every 9.4 Å.", "In the compound the chemical potential of Ga is at most its element's, and wherever it is lower, the vacancy costs less by as much.", "The remaining notes are on the crystal's structure and ground state.", "r²SCAN can give a metal moments that are too large, or that the real one lacks, and can choose the wrong order."], "structure": {"cell": {"a": 5.958}, "sites": [["Ru", "8c", 0.25, 0.25, 0.25], ["Mn", "4a", 0, 0, 0], ["Ga", "4b", 0.5, 0.5, 0.5]], "relaxed_in": "r²SCAN", "starting_structure": "a calculated one from the Materials Cloud three-dimensional crystals database, as copied in the data set Massive Atomic Diversity"}, "values": {"formation_energy_with_its_atom_put_in_its_element_eV": 3.73, "the_same_with_no_atom_moved_eV": 4.39, "element_as": "α-Ga (space group Cmce)", "change_of_net_moment_muB": 1.7}, "ground_state": {"method": "r²SCAN", "program": "dft", "energy_above_hull_meV_per_atom": 0, "magnetic_order": "antiferromagnetic"}, "notes_on_the_results": {"notes": ["Relaxing moves the nearest atoms: 8 Ru by between 2.30 Å inwards and 0.04 Å outwards; 6 Mn by between 0.09 Å inwards and 0.02 Å outwards. One Ru atom moves into the empty site and leaves its own, so the defect is an antisite beside a vacancy of Ru. The distances that shorten by 0.4 Å or more, to under 3.6 Å, are 3 Ru–Ru from 2.98 to 2.55 Å, 3 Ru–Ru from 4.21 to 2.64 Å, 1 Ru–Ru from 5.15 to 2.71 Å and 3 Mn–Ru from 4.94 to 3.16 Å.", "A learned potential (PET-OMat) gave DFT its first guess. It also pushed the atoms around this vacancy to look for other minima, and the lowest that it reached in that way led DFT to the form that counts. Such a search can miss a still lower one. Also relaxed: the same site from its first guess, 0.42 eV higher (its largest move is Ru's 0.08 Å). That comparison is only on the relaxation's coarser k-points."]}, "run_times": {"this_property": ["The learned potential PET-OMat, relaxations of a supercell with a vacancy (55 atoms, 1 defect position): 37 s on 16 vCPUs (AMD EPYC).", "r²SCAN relaxation in a fixed cell, 3 runs (3×3×3 k-mesh, spin-polarised, 4 steps): from 58 s (55 atoms) to 75 s (56 atoms) on 16 vCPUs (AMD EPYC), summing to 3.2 min.", "r²SCAN single point, 3 runs (spin-polarised): from 12 s (8 atoms, 1,512 k-points) to 3.8 min (55 atoms, 6×6×6 k-mesh) on 16 vCPUs (AMD EPYC), summing to 4.8 min.", "r²SCAN single point (8 atoms, 189 k-points, spin-polarised): 12 s on 4 vCPUs (AMD EPYC).", "Together these used 2.3 vCPU-hours.", "Its runs, timed or not, include those on the perfect crystal, but not any shared ones behind its element's energy."]}}